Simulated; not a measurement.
{"series": "Metals at charge +5 in amorphous La₂Hf₂O₇", "what_changes": "the metal", "about": "These values are gathered from the members' own records, and the series may have further members that aren't given here. A pair of members is compared in the methods that have both. The methods disagree on it if two put it in opposite orders, each by more than any stated margin, and it's otherwise too close to tell if one is within that margin. Signs are counted likewise. A percentage is null where the mean size is within the margin. Agreement between methods doesn't show that they're right.", "quantities": [{"quantity": "the barrier to moving 10 Å from the lowest site, in eV", "methods_and_checks": ["Plane-wave PAW DFT, at Γ, as means over one to four periodic amorphous cells. The cells were quenched by a learned potential, or built by bond switching with an assumed chemistry and annealed by one, and then relaxed by DFT. r²SCAN found the structures. The other methods are single points at its lowest sites and its one or two highest tops, and may themselves prefer others. DD-PBE0 is PBE0 with 1/ε∞ of exact exchange. The guest is one added atom, and a charge is the whole cell's. The barriers missed their check, as singly charged ions' barriers in SiO₂ and As₂Se₃ were about a quarter too low, and most other films and charges are unchecked. Cells scatter by about 20%, and barriers over 2.8 eV are usually too high, as lower chains are missed."], "members": [{"member": "Nb", "note": "r²SCAN's cells give 3.65 and 7.59. Some have doubts on their state or path.", "r²SCAN": 5.62, "r²SCAN+rVV10": 5.67, "PBEsol": 5.05, "HSE06": 5.6, "DD-PBE0": 5.64}, {"member": "Ta", "note": "r²SCAN's cells give 5.23 and 7.48. Some have doubts on their state or path.", "r²SCAN": 6.35, "r²SCAN+rVV10": 6.33, "PBEsol": 5.86, "HSE06": 6.55, "DD-PBE0": 6.56}], "agreement": {"margin": 0.15, "all methods": {"on_each_member's_sign": {"agree": 2, "disagree": 0}, "on_each_pair's_order": {"agree": 1, "disagree": 0}}, "r²SCAN+rVV10 against r²SCAN": {"on_each_member's_sign": {"agree": 2, "disagree": 0}, "on_each_pair's_order": {"agree": 1, "disagree": 0}, "mean_difference": 0.015, "mean_absolute_difference_as_percent_of_the_mean_size": 0.6, "mean_absolute_difference_in_changes_between_members_as_percent_of_their_mean_size": 9.6}, "PBEsol against r²SCAN": {"on_each_member's_sign": {"agree": 2, "disagree": 0}, "on_each_pair's_order": {"agree": 1, "disagree": 0}, "mean_difference": -0.53, "mean_absolute_difference_as_percent_of_the_mean_size": 8.9, "mean_absolute_difference_in_changes_between_members_as_percent_of_their_mean_size": 11.0}, "HSE06 against r²SCAN": {"on_each_member's_sign": {"agree": 2, "disagree": 0}, "on_each_pair's_order": {"agree": 1, "disagree": 0}, "mean_difference": 0.09, "mean_absolute_difference_as_percent_of_the_mean_size": 1.8, "mean_absolute_difference_in_changes_between_members_as_percent_of_their_mean_size": 30.1}, "DD-PBE0 against r²SCAN": {"on_each_member's_sign": {"agree": 2, "disagree": 0}, "on_each_pair's_order": {"agree": 1, "disagree": 0}, "mean_difference": 0.115, "mean_absolute_difference_as_percent_of_the_mean_size": 1.9, "mean_absolute_difference_in_changes_between_members_as_percent_of_their_mean_size": 26.0}}}]}